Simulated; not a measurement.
{"formula": "Fe3Pd4Cu", "space_group": "P4/mmm", "property": "magnetocrystalline anisotropy and orbital moments", "method": {"name": "r²SCAN with spin–orbit coupling, in the projected form, by second variation, summed by tetrahedra", "program": "dft", "known_error": "On 20 ferromagnetic metals in our tests, given their measured structures and orders, it had the measured easy direction for 16 and the anisotropy constant within a factor of two for 10, but another order can reverse its sign. r²SCAN has no unique form for spins that can tilt. On 60 random magnets with small cells, in the DFT code but with smearing, older PAW data and coarser k-meshes, the spin–orbit part in its multicollinear form, which we trust less, differed from the projected form's by a median of 21%, and had the other sign for 6. In the projected form, second variation came within 10% of self-consistent runs for 56 of the 58 of those that had both."}, "notes": ["The anisotropy is for 0 K, and includes the dipolar energy. We haven't tested the orbital moments against measurements.", "An element's sites are numbered as they come in the structure.", "The remaining notes are on the crystal's structure and ground state.", "r²SCAN puts the magnetic metals Cr, Fe and Co too low in energy beside many of their compounds, so one that has been made can seem unstable, most of all where that element is among its competing phases.", "r²SCAN can give a metal moments that are too large, or that the real one lacks, and can choose the wrong order."], "caution": "Some of these results are doubtful; see the notes after them.", "values": {"anisotropy_constant_MJ_per_m3": 0.067, "anisotropy_energy_meV_per_magnetic_atom": 0.015, "easy_axis": "c", "direction_is_clear_of_the_k_point_error": false, "spin_magnetisation_T": 1.16, "orbital_moments_μB": {"spins along c": {"Fe1": 0.067, "Fe2": 0.063, "Pd1": 0.033, "Pd2": 0.022}, "spins along a": {"Fe1": 0.057, "Fe2": 0.055, "Pd1": 0.035, "Pd2": 0.027}}}, "structure": {"cell": {"a": 2.73, "c": 14.589}, "sites": [["Fe", "1a", 0, 0, 0], ["Fe", "2g", 0, 0, 0.2535], ["Pd", "2h", 0.5, 0.5, 0.1265], ["Pd", "2h", 0.5, 0.5, 0.3772], ["Cu", "1b", 0, 0, 0.5]], "relaxed_in": "r²SCAN", "starting_structure": "a calculated one, made by putting other elements into a structure from the Materials Project or the Crystallography Open Database and relaxing it with the learned potential PET-OMat"}, "ground_state": {"method": "r²SCAN", "program": "dft", "energy_above_hull_meV_per_atom": 22, "magnetic_order": "ferromagnetic"}, "notes_on_the_results": {"notes": ["Spin–orbit coupling is added to the collinear state by second variation. In r²SCAN the spin moments within atomic spheres are Fe1 3.29, Fe2 3.31, Pd1 0.39, Pd2 0.27 μB. The magnetic atoms are taken to be those of Fe1 and Fe2.", "The easy axis comes out as c. Spins at right angles to it, along a, cost 0.0153 meV per magnetic atom more, so K = 0.067 MJ/m³, to within about 0.042 from the k-points and how they are summed. K is too near its error, so which direction is easier isn't settled.", "In meV per magnetic atom, the energy along a less that along c is made of +0.088 from spin–orbit coupling in second variation with smearing, +0.003 from removing the smearing and −0.076 from the dipolar fields between the atoms (without a sample's shape). Half the change in each element's spin–orbit energy is Fe +0.047, Pd +0.025, Cu +0.012. That splits what two elements cause together equally between them, and would add up to the first part if second order were exact.", "Orbital moments are means over a site's atoms, projected on orthogonalised (Löwdin) atomic orbitals, in second variation, and positive where parallel to the atom's spin.", "The anisotropy field 2|K|/M would be 0.146 T and the hardness 0.25, but no field, magnetic hardness or energy product is given as a value, since K's sign isn't settled.", "The dipolar part is summed over the spin density of the run without spin–orbit coupling. It leaves out each atom's field on itself, taking an atom to be all the points that lie nearest to it. With touching spheres as the atoms, it would be −0.074 meV per magnetic atom, in place of −0.076.", "In its projected form, r²SCAN sees the spin density only along the direction that is being tested, so a tilt of the spins away from that direction has no exchange field.", "The finest k-mesh has 3,200 points. The directions' energies are summed on it by tetrahedra, which have no smearing but converge more slowly with the k-mesh. The density, the spin and orbital moments and the elements' shares have a Gaussian smearing of 0.1 eV. The PAW data and the cutoff, of 561 eV, are the defaults of the DFT code."]}, "run_times": {"this_property": ["r²SCAN single point (8 atoms, 400 k-points, spin-polarised): 41 s on 4 vCPUs (Intel Xeon).", "NumPy and SciPy, dipolar sum over the spin density: 5 s on 4 vCPUs (Intel Xeon).", "r²SCAN single point with force-theorem magnetic anisotropy, continued from the converged state (8 atoms, 400 k-points, 3,200-point k-mesh for the non-self-consistent bands, spin-polarised): 5.4 min on 4 vCPUs (Intel Xeon).", "Together these used 25 vCPU-minutes."]}}